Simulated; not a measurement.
{"formula": "Tl2Hg2Se2S", "space_group": "P-1", "property": "orbital make-up of the electronic states", "method": {"name": "r²SCAN+rVV10, with Löwdin's projections of the states", "program": "our DFT code", "known_error": "In our tests on 61 crystals, our DFT code and VASP agreed within 0.05 eV on a centre and 1 point on a share nine times in ten, but another choice of orbitals often changes a share by 10 to 60% of itself, and typically moves a centre by 0.1 eV, or by 0.3 for an early metal's d and 0.7 for a metal's p."}, "notes": ["Our DFT code projects the states on free atoms' orbitals, made orthogonal by Löwdin's method, and our own script averages over energy, so counts and shares are approximate.", "A shell's centre is the mean energy of the middle 80% of its filled states, over all its element's atoms, and its marks are the means around their 10% and 90% points. Its count includes its share of the bonds, so a formally empty shell has one too.", "Energies are from the valence-band top, and states are counted down to −17 eV. A shell may have gaps between its marks, so its centre is a mean and needn't be a level. Weight in a distant band can pull a mark far out, and the centre too.", "The shares of the highest filled and the lowest empty state are means over any states that are degenerate with them. Those within 0.3 eV can differ, since a flatter band nearby can outweigh that state.", "The rest of the states lies in shells that aren't named, such as most elements' outer s, or in no orbital, as between the atoms. Most metals' empty p shells aren't projected on, so their neighbours' counts and shares take in part of that weight.", "These states are calculated without spin–orbit coupling, which would split Hg 5d, Se 4p and Tl 6p.", "The remaining notes are on the crystal's structure and ground state.", "Without spin–orbit coupling, a narrow gap in r²SCAN+rVV10 of a compound of Sb, Te, Hg or Tl can be too wide as well as too narrow."], "values": {"filled_shells": {"Tl 6s": {"electrons_per_atom": 1.9, "centre_eV": -4.45, "lower_mark_eV": -6.4, "upper_mark_eV": -0.9}, "Tl 6p": {"electrons_per_atom": 1.1, "centre_eV": null, "lower_mark_eV": null, "upper_mark_eV": -1.0}, "Hg 5d": {"electrons_per_atom": 9.9, "centre_eV": -6.79, "lower_mark_eV": -7.3, "upper_mark_eV": -5.6}, "Se 4p": {"electrons_per_atom": 4.8, "centre_eV": -2.13, "lower_mark_eV": -5.9, "upper_mark_eV": -0.6}, "S 3p": {"electrons_per_atom": 4.8, "centre_eV": -2.37, "lower_mark_eV": -6.3, "upper_mark_eV": -0.6}}, "shares_within_0.3_eV_of_the_valence_band_top_percent": {"Se 4p": 43, "S 3p": 28, "Tl 6s": 15, "Tl 6p": 4, "Hg 5d": 4, "the rest": 5}, "shares_within_0.3_eV_of_the_conduction_band_bottom_percent": {"Se 4p": 29, "Tl 6p": 27, "S 3p": 4, "Tl 6s": 3, "Hg 5d": 2, "the rest": 35}, "shares_of_the_highest_filled_state_percent": {"Se 4p": 46, "S 3p": 29, "Tl 6s": 15, "Hg 5d": 5, "Tl 6p": 3, "the rest": 3}, "shares_of_the_lowest_empty_state_percent": {"Tl 6p": 31, "Se 4p": 28, "Tl 6s": 2, "Hg 5d": 2, "S 3p": 1, "the rest": 37}}, "structure": {"cell": {"a": 4.374, "b": 7.005, "c": 7.669, "alpha": 59.99, "beta": 75.12, "gamma": 78.89}, "sites": [["Tl", "2i", 0.4037, 0.7709, 0.3137], ["Hg", "2i", 0.2057, 0.7182, 0.8711], ["Se", "2i", 0.2104, 0.3291, 0.2974], ["S", "1a", 0, 0, 0]], "relaxed_in": "r²SCAN+rVV10", "starting_structure": "a calculated one from the Alexandria database"}, "ground_state": {"method": "r²SCAN+rVV10", "program": "our DFT code", "energy_above_hull_meV_per_atom": 61, "magnetic_order": "none"}, "notes_on_the_results": {"notes": ["Part of Tl 6p lies far down, among the s bands, which pull its lower mark down to −12.9 eV, and can pull its centre too, which comes out at −4.29 eV, so neither is given as a value."]}, "run_times": {"this_property": ["Our DFT code, r²SCAN+rVV10 single point with density of states (7 atoms, 175 k-points, 1,053-point k-mesh for the density of states): 43 s on 16 vCPUs (Intel Xeon)."]}}